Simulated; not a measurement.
{"formula": "HfNb6Sn6", "space_group": "P6/mmm", "property": "Mössbauer parameters", "of": {"nucleus": "119Sn"}, "method": {"name": "r²SCAN", "program": "dft", "known_error": "In our tests its isomer shifts missed 27 measured ones by 0.12 mm/s on average, and its splittings were typically a quarter off, and too large for tin(II)."}, "notes": ["The parameters are for atoms at rest. Velocities are for the γ ray of 23.87 keV. The splitting has the sign of eQVzz, for the excited level's tabulated quadrupole moment Q of −132 mb (Stone, IAEA, INDC(NDS)-0833, 2021). A site's number counts its element's sites in the structure's order.", "The isomer shift is against CaSnO₃ or SnO₂, from the density at the nucleus by a straight line that is fitted to the measured shifts of 27 sites. How well it ranks similar crystals hasn't been tested.", "Spin–orbit coupling is left out, which can move the gradients at and beside Hf and Sn. In our tests it moved some heavy elements' by next to nothing, and Bi's in Bi₂Se₃ by over half."], "values": {"sites": {"Sn1": {"isomer_shift_mm_per_s": 1.69, "quadrupole_splitting_mm_per_s": 1.85, "Vzz_1e21_V_per_m2": -22.4, "asymmetry": 0, "Vzz_axis": "along c"}, "Sn2": {"isomer_shift_mm_per_s": 1.92, "quadrupole_splitting_mm_per_s": 2.07, "Vzz_1e21_V_per_m2": -25.0, "asymmetry": 0, "Vzz_axis": "along c"}, "Sn3": {"isomer_shift_mm_per_s": 1.74, "quadrupole_splitting_mm_per_s": -1.53, "Vzz_1e21_V_per_m2": 18.4, "asymmetry": 0, "Vzz_axis": "along c (towards a neighbouring Hf)"}}, "mean_isomer_shift_mm_per_s": 1.78}, "structure": {"cell": {"a": 5.73, "c": 9.575}, "sites": [["Hf", "1a", 0, 0, 0], ["Nb", "6i", 0.5, 0, 0.2477], ["Sn", "2c", "1/3", "2/3", 0], ["Sn", "2d", "1/3", "2/3", 0.5], ["Sn", "2e", 0, 0, 0.319]], "relaxed_in": "r²SCAN", "starting_structure": "a guess, made by putting other elements into another crystal's structure, and relaxing or resizing it with learned potentials"}, "ground_state": {"method": "r²SCAN", "program": "dft", "energy_above_hull_meV_per_atom": 0, "magnetic_order": "none"}, "notes_on_the_results": {"notes": ["By Löwdin's projections, Sn1's valence shell holds 1.28 s and 2.94 p electrons, of which the p orbital along the axis of Vzz holds 1.08 electrons, and the two across it 0.93 each on average; Sn2's valence shell holds 1.35 s and 2.69 p electrons, of which the p orbital along the axis of Vzz holds 1.06 electrons, and the two across it 0.81 each on average; Sn3's valence shell holds 1.33 s and 2.87 p electrons, of which the p orbital along the axis of Vzz holds 0.85 electrons, and the two across it 1.01 each on average. These counts move charge from anions to cations, so they compare only between sites with like neighbours, and to about 0.03 electron. In our tests such counts followed large changes of a gradient, but not always those of about 10%. In a few test crystals an s electron was worth about +3.6 mm/s of shift, and a p electron −0.4."]}, "run_times": {"this_property": ["r²SCAN single point with electric field gradients (13 atoms, 847 k-points): 8 s on 16 vCPUs (AMD EPYC).", "r²SCAN single point with electric field gradients (13 atoms, 486 k-points): 27 s on 4 vCPUs (AMD EPYC).", "r²SCAN single point (13 atoms, 486 k-points): 42 s on 4 vCPUs (AMD EPYC).", "Together these used 6.7 vCPU-minutes."]}}